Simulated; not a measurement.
{"series": "recombinative desorption, as the face changes (reaction: H* + H* → H₂(g); crystal: Ge; cover of the other sites: none; site's atoms: Ge and Sn)", "what_changes": "the face", "about": "These values are gathered from the members' own records, and the series may have further members that aren't given here. A pair of members is compared in the methods that have both. The methods disagree on it if two put it in opposite orders, each by more than any stated margin, and it's otherwise too close to tell if one is within that margin. Signs are counted likewise. A percentage is null where the mean size is within the margin. Agreement between methods doesn't show that they're right.", "quantities": [{"quantity": "the barrier from the lowest earlier minimum on the surface to the saddle, in eV", "methods_and_checks": ["Plane-wave PAW DFT on slabs in the DFT code, with no zero-point terms. A learned potential proposed the structures, r²SCAN+rVV10 converged them, and any other method is a single point on those. This sort of step missed our check against measurements. Against 6 measured barriers to the desorption of H₂ from Si, Ge and diamond, and of HCl and HBr from Ge, with zero-point terms added and the lowest of our mechanisms for each, r²SCAN+rVV10 was off by 0.33 eV on average (15% of their mean size), and too high in 4. On the same structures the error was 0.34 eV (15%) in HSE06-D3(BJ), 0.43 eV (19%) in rev-vdW-DF2, 0.49 eV (21%) in RPBE. Of 8 differences over 0.3 eV between those cases, r²SCAN+rVV10 had the right sign in 8, and was off by 0.63 eV (39%) on average. Most of the references rest on desorption peaks with an assumed prefactor, and are uncertain by about 15%. The largest misses, on diamond, are each for one mechanism. RPBE has no dispersion term, so can put a state that dispersion binds, as it does a large adsorbed molecule, far too high. The methods' agreement is therefore also counted without it."], "members": [{"member": "(001)-2×1, at the two atoms of one dimer (Ge–H and Sn–H)", "note": "Its own record lists a doubt.", "r²SCAN+rVV10": 1.55, "HSE06-D3(BJ)": 1.57, "rev-vdW-DF2": 1.29, "RPBE": 1.32}, {"member": "(111)-2×2 with adatoms, at an adatom and the nearest rest atom (Ge–H and Sn–H)", "r²SCAN+rVV10": 1.15, "HSE06-D3(BJ)": 1.26, "rev-vdW-DF2": 0.91, "RPBE": 1.01}], "agreement": {"margin": 0.03, "all methods but RPBE": {"on_each_member's_sign": {"agree": 2, "disagree": 0}, "on_each_pair's_order": {"agree": 1, "disagree": 0}}, "all methods": {"on_each_member's_sign": {"agree": 2, "disagree": 0}, "on_each_pair's_order": {"agree": 1, "disagree": 0}}, "HSE06-D3(BJ) against r²SCAN+rVV10": {"on_each_member's_sign": {"agree": 2, "disagree": 0}, "on_each_pair's_order": {"agree": 1, "disagree": 0}, "mean_difference": 0.065, "mean_absolute_difference_as_percent_of_the_mean_size": 4.8, "mean_absolute_difference_in_changes_between_members_as_percent_of_their_mean_size": 22.5}, "rev-vdW-DF2 against r²SCAN+rVV10": {"on_each_member's_sign": {"agree": 2, "disagree": 0}, "on_each_pair's_order": {"agree": 1, "disagree": 0}, "mean_difference": -0.25, "mean_absolute_difference_as_percent_of_the_mean_size": 18.5, "mean_absolute_difference_in_changes_between_members_as_percent_of_their_mean_size": 5.0}, "RPBE against r²SCAN+rVV10": {"on_each_member's_sign": {"agree": 2, "disagree": 0}, "on_each_pair's_order": {"agree": 1, "disagree": 0}, "mean_difference": -0.185, "mean_absolute_difference_as_percent_of_the_mean_size": 13.7, "mean_absolute_difference_in_changes_between_members_as_percent_of_their_mean_size": 22.5}}}, {"quantity": "the largest rise on the whole way from the reactants to the products, any desorption included, in eV", "methods_and_checks": ["Plane-wave PAW DFT on slabs in the DFT code, with no zero-point terms. A learned potential proposed the structures, r²SCAN+rVV10 converged them, and any other method is a single point on those. This sort of step missed our check against measurements. Against 6 measured barriers to the desorption of H₂ from Si, Ge and diamond, and of HCl and HBr from Ge, with zero-point terms added and the lowest of our mechanisms for each, r²SCAN+rVV10 was off by 0.33 eV on average (15% of their mean size), and too high in 4. On the same structures the error was 0.34 eV (15%) in HSE06-D3(BJ), 0.43 eV (19%) in rev-vdW-DF2, 0.49 eV (21%) in RPBE. Of 8 differences over 0.3 eV between those cases, r²SCAN+rVV10 had the right sign in 8, and was off by 0.63 eV (39%) on average. Most of the references rest on desorption peaks with an assumed prefactor, and are uncertain by about 15%. The largest misses, on diamond, are each for one mechanism. RPBE has no dispersion term, so can put a state that dispersion binds, as it does a large adsorbed molecule, far too high. The methods' agreement is therefore also counted without it."], "members": [{"member": "(001)-2×1, at the two atoms of one dimer (Ge–H and Sn–H)", "note": "Its own record lists a doubt.", "r²SCAN+rVV10": 1.55, "HSE06-D3(BJ)": 1.57, "rev-vdW-DF2": 1.29, "RPBE": 1.32}, {"member": "(111)-2×2 with adatoms, at an adatom and the nearest rest atom (Ge–H and Sn–H)", "r²SCAN+rVV10": 1.15, "HSE06-D3(BJ)": 1.26, "rev-vdW-DF2": 0.91, "RPBE": 1.01}], "agreement": {"margin": 0.03, "all methods but RPBE": {"on_each_member's_sign": {"agree": 2, "disagree": 0}, "on_each_pair's_order": {"agree": 1, "disagree": 0}}, "all methods": {"on_each_member's_sign": {"agree": 2, "disagree": 0}, "on_each_pair's_order": {"agree": 1, "disagree": 0}}, "HSE06-D3(BJ) against r²SCAN+rVV10": {"on_each_member's_sign": {"agree": 2, "disagree": 0}, "on_each_pair's_order": {"agree": 1, "disagree": 0}, "mean_difference": 0.065, "mean_absolute_difference_as_percent_of_the_mean_size": 4.8, "mean_absolute_difference_in_changes_between_members_as_percent_of_their_mean_size": 22.5}, "rev-vdW-DF2 against r²SCAN+rVV10": {"on_each_member's_sign": {"agree": 2, "disagree": 0}, "on_each_pair's_order": {"agree": 1, "disagree": 0}, "mean_difference": -0.25, "mean_absolute_difference_as_percent_of_the_mean_size": 18.5, "mean_absolute_difference_in_changes_between_members_as_percent_of_their_mean_size": 5.0}, "RPBE against r²SCAN+rVV10": {"on_each_member's_sign": {"agree": 2, "disagree": 0}, "on_each_pair's_order": {"agree": 1, "disagree": 0}, "mean_difference": -0.185, "mean_absolute_difference_as_percent_of_the_mean_size": 13.7, "mean_absolute_difference_in_changes_between_members_as_percent_of_their_mean_size": 22.5}}}, {"quantity": "the reaction energy, in eV", "methods_and_checks": ["Plane-wave PAW DFT on slabs in the DFT code, with no zero-point terms. A learned potential proposed the structures, r²SCAN+rVV10 converged them, and any other method is a single point on those. This sort of step missed our check against measurements. Against 6 measured barriers to the desorption of H₂ from Si, Ge and diamond, and of HCl and HBr from Ge, with zero-point terms added and the lowest of our mechanisms for each, r²SCAN+rVV10 was off by 0.33 eV on average (15% of their mean size), and too high in 4. On the same structures the error was 0.34 eV (15%) in HSE06-D3(BJ), 0.43 eV (19%) in rev-vdW-DF2, 0.49 eV (21%) in RPBE. Of 8 differences over 0.3 eV between those cases, r²SCAN+rVV10 had the right sign in 8, and was off by 0.63 eV (39%) on average. Most of the references rest on desorption peaks with an assumed prefactor, and are uncertain by about 15%. The largest misses, on diamond, are each for one mechanism. RPBE has no dispersion term, so can put a state that dispersion binds, as it does a large adsorbed molecule, far too high. The methods' agreement is therefore also counted without it."], "members": [{"member": "(001)-2×1, at the two atoms of one dimer (Ge–H and Sn–H)", "note": "Its own record lists a doubt.", "r²SCAN+rVV10": 0.86, "HSE06-D3(BJ)": 0.84, "rev-vdW-DF2": 0.46, "RPBE": 0.32}, {"member": "(111)-2×2 with adatoms, at an adatom and the nearest rest atom (Ge–H and Sn–H)", "r²SCAN+rVV10": 0.14, "HSE06-D3(BJ)": 0.25, "rev-vdW-DF2": -0.22, "RPBE": -0.28}], "agreement": {"margin": 0.03, "all methods but RPBE": {"on_each_member's_sign": {"agree": 1, "disagree": 1}, "on_each_pair's_order": {"agree": 1, "disagree": 0}}, "all methods": {"on_each_member's_sign": {"agree": 1, "disagree": 1}, "on_each_pair's_order": {"agree": 1, "disagree": 0}}, "HSE06-D3(BJ) against r²SCAN+rVV10": {"on_each_member's_sign": {"agree": 2, "disagree": 0}, "on_each_pair's_order": {"agree": 1, "disagree": 0}, "mean_difference": 0.045, "mean_absolute_difference_as_percent_of_the_mean_size": 13.0, "mean_absolute_difference_in_changes_between_members_as_percent_of_their_mean_size": 18.1}, "rev-vdW-DF2 against r²SCAN+rVV10": {"on_each_member's_sign": {"agree": 1, "disagree": 1}, "on_each_pair's_order": {"agree": 1, "disagree": 0}, "mean_difference": -0.38, "mean_absolute_difference_as_percent_of_the_mean_size": 76.0, "mean_absolute_difference_in_changes_between_members_as_percent_of_their_mean_size": 5.6}, "RPBE against r²SCAN+rVV10": {"on_each_member's_sign": {"agree": 1, "disagree": 1}, "on_each_pair's_order": {"agree": 1, "disagree": 0}, "mean_difference": -0.48, "mean_absolute_difference_as_percent_of_the_mean_size": 96.0, "mean_absolute_difference_in_changes_between_members_as_percent_of_their_mean_size": 16.7}}}]}